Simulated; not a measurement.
{"formula": "Zn3BeO4", "space_group": "I-42m", "property": "effective masses", "method": {"name": "r²SCAN without spin–orbit coupling or phonons, as the bare bands' conductivity masses, averaged over each edge's carriers at 300 K", "program": "The DFT code and BoltzTraP2 26.3.1", "known_error": "In our tests against HSE06 with spin–orbit coupling, r²SCAN's mean masses were 8% off for the electrons of 12 semiconductors and 13% off for the holes of nine, which were mostly too light."}, "notes": ["A carrier's mass is the harmonic mean over directions.", "The distance to the next band is the least at one k-point, among the states within 0.1 eV of the edge.", "The remaining notes are on the crystal's structure and ground state.", "The gap of an oxide of Zn, Cd, In or tetravalent Sn in r²SCAN is often half the real one."], "caution": "The crystal's structure or ground state is in some doubt; see the notes after the results.", "structure": {"cell": {"a": 4.375, "c": 8.617}, "sites": [["Zn", "2a", 0, 0, 0], ["Zn", "4d", 0, 0.5, 0.25], ["Be", "2b", 0, 0, 0.5], ["O", "8i", 0.2196, 0.2196, 0.3884]], "relaxed_in": "r²SCAN", "starting_structure": "a calculated one from the Materials Project"}, "values": {"electron_mass_mₑ": 0.3, "electron_masses_by_direction_mₑ": {"in the ab plane": 0.29, "along c": 0.3}, "electron_density_of_states_mass_mₑ": 0.29, "effective_density_of_conduction_states_at_300_K_per_cm3": 3.9e+18, "conduction_bottom_at": "Γ", "distance_to_the_next_conduction_band_eV": 3.9, "hole_mass_mₑ": 1.7, "hole_masses_by_direction_mₑ": {"in the ab plane": 1.7, "along c": 1.6}, "hole_density_of_states_mass_mₑ": 3.1, "effective_density_of_valence_states_at_300_K_per_cm3": 1.4e+20, "valence_top_at": "Γ", "distance_to_the_next_valence_band_eV": 0.0}, "ground_state": {"method": "r²SCAN", "program": "dft", "energy_above_hull_meV_per_atom": 39, "magnetic_order": "none"}, "notes_on_the_results": {"notes": ["Two bands meet at the valence top.", "The remaining notes are on the crystal's structure and ground state.", "Another structure of this formula, one from Alexandria in space group Pmn2_1, lies 16 meV per atom below the crystal."]}, "run_times": {"this_property": ["r²SCAN single point with band energies, 6 runs (8 atoms, 128 k-points): from 7 s (bands at 54 k-points) to 35 s (bands at 278 k-points) on 4 vCPUs, summing to 1.7 min.", "BoltzTraP2, band interpolation and Boltzmann transport (8 atoms, 4 bands, 623 irreducible k-points): 26 s on 4 vCPUs (Intel Xeon).", "Together these used 8.5 vCPU-minutes."]}}